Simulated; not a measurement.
{"formula": "In3AsSe6", "space_group": "P-1", "property": "point defect", "of": {"defect": "Sn on In's site", "site": ["In", "2i", 0.0411, 0.1721, 0.1185]}, "method": {"name": "DD-RSH-CAM supercell at one k-point, with the atoms held where r²SCAN+rVV10 left them after a search in PBEsol, and corrected for its size", "program": "VASP 6.6.1, with our DFT code for the band gap and the permittivities, and pydefect 0.10.1 for the correction", "known_error": "Seventeen donors' levels were 0.19 eV from measured ones on average, but the six deeper than 0.1 eV were 0.4 off and the worst 1.7."}, "notes": ["Charges from +1 to −1 were calculated, in a supercell of 60 atoms whose images lie 12.1 Å apart. There, at one mean-value k-point, away from Γ, VASP relaxed 13 defect structures with PBEsol, and then, with r²SCAN+rVV10, the best at each charge that the defect held. A relaxation stops, often at its first step in the second functional, once it is predicted to gain under 4 meV more in the first or 8 meV in the second, and that gain is counted. One that runs out of steps may have up to 50 meV left. The size correction (after Kumagai and Oba) uses a static permittivity of 13.2 to 18.9 by axis. Of three sites it is on the one that is lowest at a charge of +1, by 0.13 and 0.16 eV in PBEsol. Its other charges were started only there, and on another site its levels may differ.", "VASP then ran DD-RSH-CAM on four of the defect's structures and on the perfect cell, with the atoms held. Those are the states that were stable in r²SCAN or might become so, and the hybrid hasn't tested any other charge. The valence-band top is the perfect cell's highest level, moved by r²SCAN's step from its k-point to the true top, and the gap of 1.6 eV is DD-RSH-CAM's by our DFT code. DD-RSH-CAM's share of exact exchange falls from 100% at short range to 12% at long range, which is the inverse of the crystal's electronic permittivity, and is half way between at 0.4 Å.", "Only the nearest neighbours are listed, so longer bonds may be left out."], "caution": "Some of these results are doubtful; see the notes after them.", "structure": {"cell": {"a": 4.043, "b": 11.41, "c": 12.851, "alpha": 108.5, "beta": 92.4, "gamma": 102.27}, "sites": [["In", "2i", 0.0411, 0.1721, 0.1185], ["In", "2i", 0.2369, 0.6769, 0.2775], ["In", "2i", 0.347, 0.6409, 0.6429], ["As", "2i", 0.1261, 0.0899, 0.7663], ["Se", "2i", 0.0459, 0.192, 0.3383], ["Se", "2i", 0.2651, 0.5461, 0.4054], ["Se", "2i", 0.2572, 0.9506, 0.0939], ["Se", "2i", 0.2898, 0.3358, 0.8579], ["Se", "2i", 0.2704, 0.9144, 0.3806], ["Se", "2i", 0.3694, 0.6657, 0.8599]], "relaxed_in": "r²SCAN+rVV10", "starting_structure": "a calculated one from the Alexandria database"}, "values": {"host_band_gap_eV": 1.59, "stable_charges": [1, 0, -1], "transition_levels": [{"charges": "+1/0", "above_valence_band_eV": 1.19, "below_conduction_band_eV": 0.4}, {"charges": "0/-1", "above_valence_band_eV": 1.22, "below_conduction_band_eV": 0.37}]}, "ground_state": {"method": "r²SCAN+rVV10", "program": "our DFT code", "energy_above_hull_meV_per_atom": 35, "magnetic_order": "none"}, "notes_on_the_results": {"notes": ["As the Fermi level rises through the gap, the defect's charge goes from +1 to 0, then −1. (+1/0) lies 1.19 eV above the valence-band top and 0.40 eV below the conduction-band bottom. (0/−1) lies 1.22 eV above the valence-band top and 0.37 eV below the conduction-band bottom.", "Counting from the valence-band top, the study from r²SCAN+rVV10's energies, in HSE06's gap of 1.4 eV, has (+1/0) at 0.91 eV; (0/−1) at 1.02 eV. That puts (+1/0) 0.50 eV and (0/−1) 0.39 eV below HSE06's conduction-band bottom. That study's energy at a charge of 0 isn't plain r²SCAN's, whose self-interaction tends to spread a carrier. The trapped electron's energy is taken from its orbital, as calculated in the same structure without that carrier. Not all of that study's levels are settled.", "At a charge of +1, it has 5 Se at 2.60 to 2.71 Å, where In had 5 Se at 2.63 to 2.78 Å. At a charge of 0, with one unpaired electron and 31% of the atoms' spin on one Sn, it has 5 Se at 2.68 to 2.84 Å, where In had 5 Se at 2.63 to 2.78 Å. At a charge of −1, it has 6 Se at 2.79 to 3.34 Å, where In had 5 Se at 2.63 to 2.78 Å.", "With self-interaction taken out, the study in r²SCAN traps an electron 0.50 eV from the conduction-band bottom, at a charge of 0. Methods can differ by half an eV or more on such a carrier, even on one structure.", "The charge 0 is stable by only 0.02 eV, which is within this method's error, so it may not be stable at all.", "The remaining notes are on the crystal's structure and ground state.", "The crystal's relaxation moved far from the starting structure.", "The crystal's strongest bonds, judged by their lengths, formed layers before its relaxation, and now form a three-dimensional network.", "At its size, the gap in r²SCAN+rVV10 is typically 20 to 40% too narrow, by our tests, and can be under half the real one."]}, "run_times": {"this_property": ["Our DFT code, r²SCAN DFPT permittivity and Born charges with their ground state (20 atoms, 32 k-points, further k-points of its own for the field's response): 2.3 min on 16 vCPUs (AMD EPYC).", "Our DFT code, RPA@r²SCAN dielectric matrix at one q-point with its ground state (20 atoms, 2 k-points, 2,276 empty bands, 100 eV screening cutoff): 2.1 min on 16 vCPUs (AMD EPYC).", "Our DFT code, DD-RSH-CAM single point (20 atoms, 24 k-points): 12 min on 32 vCPUs (Intel Xeon).", "Our DFT code, DD-RSH-CAM's screened stand-in single point with band energies (20 atoms, 24 k-points, bands at 6 k-points): 6.3 min on 32 vCPUs (AMD EPYC).", "Our DFT code, r²SCAN single point, 2 runs (20 atoms): 23 s (20 k-points) and 40 s (90 k-points) on 4 vCPUs.", "Our DFT code, r²SCAN single point with band energies, 3 runs (20 atoms, 20 k-points): from 16 s (bands at 30 k-points) to 25 s (bands at 75 k-points) on 16 vCPUs, summing to 66 s.", "Our DFT code, r²SCAN single point with band energies, 2 runs (20 atoms): 33 s (48 k-points, bands at 4 k-points) and 1.9 min (20 k-points, bands at 61 k-points) on 4 vCPUs.", "Our DFT code, HSE06 single point with band energies (20 atoms, 24 k-points, bands at 6 k-points): 3.7 min on 32 vCPUs (AMD EPYC).", "Our DFT code, r²SCAN DFPT Γ-point phonons, permittivity and Born charges with their ground state (20 atoms, 32 k-points, further k-points of its own for the field's response): 5.3 min on 16 vCPUs (Intel Xeon).", "pydefect, finite-size charge corrections, 22 runs: 2 to 4 s each on 4 vCPUs (AMD EPYC), summing to 56 s.", "Its runs, timed or not, include those on the perfect crystal, and the semilocal search for the defect's structures."]}}